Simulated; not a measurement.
{"formula": "LiNb8O14", "space_group": "Pbam", "property": "Bader charges", "method": {"name": "r²SCAN, with Bader's analysis of the density", "program": "our DFT code", "known_error": "In our tests on over 100 crystals, our DFT code's and VASP's mean charges of an element differed by 0.01 e in the median, and by about 0.3 e at most, in perchlorates, where our DFT code's match a calculation with all the electrons."}, "notes": ["Sites are numbered by element in the order of the structure's list, and are given only where an element's atoms differ by 0.05 e or more.", "A Bader charge is not an oxidation state: in a salt it's usually smaller, and in an alloy it also counts how the atoms share the space.", "Our own script averages the atoms' charges, and gives any maximum of the density on a bond between two like atoms of a non-metal or metalloid to those atoms.", "Electrons between the atoms, as in an electride, count as an atom's unless the density has a maximum there.", "The remaining notes are on the crystal's structure and ground state.", "Without a U, r²SCAN can turn an insulating oxide or halide with moments into a metal.", "r²SCAN can give a metal moments that are too large, or that the real one lacks, and can choose the wrong order."], "caution": "The crystal's structure or ground state is in some doubt; see the notes after the results.", "values": {"mean_charges_e": {"Li": 0.96, "Nb": 2.08, "O": -1.25}, "charges_of_unlike_sites_e": {"Nb1": 1.84, "Nb2": 2.85, "Nb3": 1.81, "O1": -1.21, "O2": -1.31, "O3": -1.26, "O4": -1.21, "O5": -1.24, "O6": -1.28}, "mean_basin_volumes_Å3": {"Li": 5.0, "Nb": 11.1, "O": 13.3}}, "structure": {"cell": {"a": 9.162, "b": 10.303, "c": 5.932}, "sites": [["Li", "2a", 0, 0, 0], ["Nb", "4g", 0.1201, 0.3332, 0], ["Nb", "4h", 0.1118, 0.8385, 0.5], ["Nb", "8i", 0.1291, 0.5763, 0.2344], ["O", "2b", 0, 0, 0.5], ["O", "2d", 0, 0.5, 0.5], ["O", "4g", 0.236, 0.151, 0], ["O", "4h", 0.2344, 0.6785, 0.5], ["O", "8i", 0.0052, 0.7508, 0.2503], ["O", "8i", 0.2426, 0.9106, 0.251]], "relaxed_in": "r²SCAN", "starting_structure": "a calculated one from the Materials Project"}, "ground_state": {"method": "r²SCAN", "program": "our DFT code", "energy_above_hull_meV_per_atom": 55, "magnetic_order": "ferromagnetic", "kind_of_order_is_decided_in_this_method": false}, "notes_on_the_results": {"notes": ["The remaining notes are on the crystal's structure and ground state.", "The magnetic order is undecided, since the lowest states are too close to rank with confidence."]}, "run_times": {"this_property": ["Our DFT code, r²SCAN single point with Bader charges (46 atoms, 168 k-points, spin-polarised): 2.5 min on 16 vCPUs (AMD EPYC)."]}}